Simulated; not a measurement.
{"material": "amorphous La₂Hf₂O₇", "defect": "interstitial Li", "method": "These results are calculated by density functional theory, in the hybrid HSE06 unless a key names another functional. The film is modelled by 6 periodic cells, with no surface, which were chosen from 8 for a low energy and a wide gap. First the learned potential PET-MAD-S 1.6 quenched them from the melt at about 80 K/ps, with springs to keep hot anions from pairing. r²SCAN then aged each by keeping whichever of over 100 local disturbances lowered it, and r²SCAN+rVV10 relaxed it to zero stress. Plain r²SCAN then relaxed its atoms once more. Each site is a random hollow of a cell. The film only relaxes about the defect, and isn't melted or annealed with it, so an impurity that was there during growth may be bonded otherwise. The search can move the defect by a bond or more, and to another place at each charge. Our plane-wave PAW DFT code relaxed each charge at fixed volume and spin, first in r²SCAN (500 eV) from distorted starts and from the neighbouring charges' structures, and then in HSE06 (450 eV) from the best of those, at Γ. Spin–orbit coupling and zero-point motion are left out. Charged cells have Kumagai and Oba's correction, and vertical levels that of Gake et al., both in our own code, with the film's dielectric constants from perturbation theory in r²SCAN, at Γ in one to three of its cells.", "known_error": "In our tests, mostly on vacancies, H and main-group guests in oxides and nitrides, a site's thermodynamic level in HSE06 moved by 0.05 eV in VASP at the same structures (root mean square), by 0.2 in a cell four times as large, and by 0.2 with 60% more starts, which moved a mean of six sites by 0.1. Most hardly moved, and a few by 1 eV or more. Those starts moved HSE06's vertical levels by 0.4 eV, and formation energies in both HSE06 and r²SCAN by 0.2, apart from two sites in Si₃N₄. Where we compared them, HSE06's gaps of such cells lay from about 1.5 eV under measured ones (SiO₂ and AlN) to about 1 over (Nb₂O₅), so whether a level near an edge is in a real film's gap isn't settled.", "check_against_measurements": "In HSE06, eleven vertical levels in amorphous oxides were 0.9 eV from measured absorption, photoemission and detrapping energies (root mean square), which misses our bar of 0.6, though an absorption also has the attraction that these leave out. The error in a change was 1.2 eV, against 2.1 for predicting none. HSE06's thermodynamic levels in two silicate glasses failed against redox potentials in melts: under 80% of pairs were in order, and changes were worse than predicting none. A melt compensates each charge and these cells don't, and the errors follow the defect's charge, by about 1 eV for each unit.", "definitions": "A level is the Fermi level at which two relaxed charges are equal in energy, whatever barrier lies between them. A vertical level keeps the atoms of its first charge, and has no attraction between electron and hole. Each method's edges are its own highest filled and lowest empty levels of the same cell with nothing added. They can be tail states, and they and the film's own traps can lie on the miscoordinated atoms that a fast quench leaves. U is the level at which a charge gains an electron less that at which it loses one. It is given only at sites where every carrier is on or beside the defect, and the spin on the Li changes in both steps with no bond between anions made or broken, so its mean needn't be the difference of the mean levels. A carrier counts as spread if under about half of it lies in a sphere of 15 atoms' volume. So small a cell can't hold a shallow, hydrogen-like state. A state with no unpaired electron is spin-restricted. Each method has its own state of each charge, which is the lowest that it found, except that one with a spread carrier has to be 0.7 eV lower to count, and one with a carrier trapped elsewhere 0.5 eV. Charges that weren't tried can be lower, as the film itself can trap further carriers. A bond is any contact within 0.45 Å of the covalent radii's sum that no third atom bridges at over 80°. Formation energies have the Fermi level at the method's own valence edge, and exchange atoms with bcc Li. They leave out what the glass itself gained, where undoing the defect shows a gain. If the Li held all the change, its formal valence would be the charge. An atom's spin or share is that in its Voronoi cell.", "charges_tried": ["+1", "0"], "site": "5 of 6", "place_angstrom": [3.57, 4.87, 5.94], "the_host_cells_atoms_by_number_of_bonds_in_r2scan": {"Hf": {"5": 2, "6": 14, "7": 4}, "La": {"5": 2, "6": 7, "7": 5, "8": 5, "9": 1}, "O": {"3": 24, "4": 44, "5": 2}}, "structure_before_relaxing_made_from_the_r2scan_host": {"lattice_angstrom": [[11.899, -0.365, -0.231], [-0.368, 11.691, 0.046], [-0.236, 0.042, 11.936]], "positions_angstrom": {"Hf1": [4.36, 4.83, 10.42], "Hf2": [-0.36, 4.42, 7.81], "Hf3": [10.73, 1.44, 4.86], "Hf4": [8.72, 1.17, 11.61], "Hf5": [6.65, 6.74, 0.29], "Hf6": [11.74, 10.72, 6.38], "Hf7": [5.4, 2.03, 7.09], "Hf8": [2.79, 7.73, 11.57], "Hf9": [5.61, 8.45, 5.95], "Hf10": [6.0, 10.25, 0.56], "Hf11": [6.5, 5.55, 7.18], "Hf12": [2.76, 11.02, 0.64], "Hf13": [8.7, 8.66, 7.18], "Hf14": [7.12, 3.21, 9.58], "Hf15": [0.74, 11.74, 2.92], "Hf16": [0.23, 8.79, 0.29], "Hf17": [10.09, 6.16, 1.78], "Hf18": [4.62, 1.49, 10.52], "Hf19": [5.5, 7.94, 9.35], "Hf20": [1.85, 5.92, 2.36], "La21": [-0.14, 8.06, 8.84], "La22": [0.71, 4.79, 11.11], "La23": [3.4, 2.8, 1.83], "La24": [7.31, 3.71, 1.19], "La25": [11.99, 7.3, 4.8], "La26": [2.93, 6.33, 7.58], "La27": [9.12, 5.72, 10.31], "La28": [10.98, 2.93, 1.85], "La29": [7.02, 1.03, 3.57], "La30": [3.44, -0.05, 5.24], "La31": [1.87, 1.81, 8.21], "La32": [3.19, 10.28, 8.99], "La33": [7.8, 8.74, 3.3], "La34": [9.36, 0.71, 7.9], "La35": [5.45, 5.25, 4.05], "La36": [9.36, 4.45, 4.96], "La37": [8.66, 9.44, 10.55], "La38": [0.07, 0.48, 10.92], "La39": [1.88, 3.38, 5.0], "La40": [3.7, 8.69, 3.12], "O41": [1.29, 7.78, 7.06], "O42": [9.64, 0.12, 10.1], "O43": [6.62, 1.69, 10.95], "O44": [0.68, 1.42, 6.04], "O45": [7.0, 8.5, 1.05], "O46": [8.78, 3.09, 10.68], "O47": [7.85, 4.75, 8.45], "O48": [10.32, 2.72, 6.73], "O49": [5.09, 5.92, 8.73], "O50": [0.65, 10.6, 4.66], "O51": [2.71, 0.61, 10.42], "O52": [10.71, 8.88, 6.57], "O53": [8.85, 2.06, 4.51], "O54": [3.42, 2.11, 6.47], "O55": [6.28, 10.62, 2.55], "O56": [11.52, 3.2, 4.21], "O57": [5.49, 9.63, 10.47], "O58": [7.5, 9.18, 5.56], "O59": [4.84, 6.54, 6.11], "O60": [4.14, 9.15, 0.79], "O61": [2.59, 5.08, 9.62], "O62": [9.22, 4.46, 2.61], "O63": [2.23, 7.07, 4.05], "O64": [4.69, 6.82, 11.15], "O65": [7.81, 10.96, 0.09], "O66": [1.83, 11.06, 7.26], "O67": [4.22, 9.64, 5.16], "O68": [-0.05, 6.1, 2.98], "O69": [11.06, 9.44, 10.42], "O70": [7.27, 1.94, 8.03], "O71": [8.5, 1.77, 1.54], "O72": [8.41, 5.88, 0.6], "O73": [2.38, 1.5, 3.67], "O74": [8.27, 10.13, 8.27], "O75": [9.85, 11.44, 5.93], "O76": [7.48, 5.72, 5.44], "O77": [6.91, 7.59, 7.59], "O78": [1.32, 3.99, 1.63], "O79": [6.42, 4.71, 10.98], "O80": [11.2, 5.35, 9.08], "O81": [2.66, 5.85, 12.44], "O82": [10.92, 1.37, 0.15], "O83": [5.02, 3.19, 9.2], "O84": [7.24, 7.44, 10.39], "O85": [5.66, 3.89, 6.37], "O86": [4.77, 9.0, 7.75], "O87": [11.01, 5.53, 6.2], "O88": [10.32, 7.76, 0.46], "O89": [5.79, 7.75, 3.93], "O90": [1.85, 9.72, 11.23], "O91": [11.32, 0.68, 3.07], "O92": [0.34, 10.52, 1.32], "O93": [1.78, 7.91, 1.48], "O94": [3.21, 4.65, 3.4], "O95": [5.77, 2.87, 2.82], "O96": [1.49, 4.3, 7.12], "O97": [9.46, 7.66, 8.78], "O98": [2.02, 0.97, 1.05], "O99": [0.25, 3.07, 9.37], "O100": [-0.05, 0.22, 8.43], "O101": [5.94, 5.64, 1.81], "O102": [0.79, 7.34, 10.96], "O103": [4.95, 0.15, 0.26], "O104": [3.96, 3.14, 11.55], "O105": [9.7, 7.32, 3.42], "O106": [10.92, 4.94, 0.22], "O107": [3.21, 7.97, 9.54], "O108": [2.75, 10.79, 2.68], "O109": [4.66, 0.71, 8.61], "O110": [5.71, 0.85, 5.55], "Li111": [3.57, 4.87, 5.94]}}, "gap_in_hse06_ev": 5.45, "gap_in_r2scan_ev": 4.37, "levels": [{"charges": "+1/0", "above_valence_edge_in_hse06_ev": 4.97, "below_conduction_edge_in_hse06_ev": 0.48, "above_valence_edge_in_r2scan_ev": 4.13, "notes_on_hse06": ["Here the spin changes on the atoms beside the Li, and hardly on the Li itself."]}], "states_in_hse06": [{"charge": "+1", "unpaired_electrons": 0, "lowest_of_the_charges_tried_at_fermi_levels": "below 4.97 eV", "formation_energy_in_r2scan_ev": -3.28, "correction_included_in_hse06_ev": 0.1, "bonds_of_the_added_Li": "O at 1.90, O at 2.01, O at 2.10, O at 2.19, La at 2.82 Å", "unpaired_electrons_tried_in_either_method": [0], "starts": {"HSE06": 1, "r²SCAN": 7}, "largest_force_ev_per_angstrom": 0.035, "relaxed_positions_of_atoms_that_moved_over_0.15_angstrom": {"Hf1": [4.24, 4.91, 10.6], "Hf7": [5.46, 1.89, 7.18], "La26": [2.93, 6.54, 7.57], "La31": [1.74, 1.75, 8.26], "O54": [3.42, 2.13, 6.69], "O61": [2.7, 4.83, 9.39], "O76": [7.37, 5.47, 5.42], "O81": [2.75, 5.74, 12.12], "O85": [5.43, 3.88, 6.67], "O93": [1.85, 7.78, 1.43], "O96": [1.52, 4.44, 7.03], "O109": [4.81, 0.6, 8.68], "Li111": [3.85, 3.89, 7.91]}}, {"charge": "0", "unpaired_electrons": 1, "carriers": "on or beside the defect", "lowest_of_the_charges_tried_at_fermi_levels": "above 4.97 eV", "formation_energy_in_r2scan_ev": 0.85, "bonds_of_the_added_Li": "O at 1.94, O at 1.96, O at 2.02, O at 2.38, La at 2.79 Å", "atoms_with_most_spin": [{"atom": "La39", "spin": 0.21, "from_the_added_atom_angstrom": 3.4, "bonds": "O at 2.31, O at 2.37, O at 2.40, O at 2.50, O at 2.56, O at 2.64 Å"}, {"atom": "La26", "spin": 0.14, "from_the_added_atom_angstrom": 2.8, "bonds": "O at 2.22, O at 2.41, O at 2.49, O at 2.55, O at 2.56, O at 2.60, Li at 2.79 Å"}, {"atom": "La35", "spin": 0.14, "from_the_added_atom_angstrom": 4.0, "bonds": "O at 2.40, O at 2.42, O at 2.47, O at 2.48, O at 2.57, O at 2.74, O at 2.92 Å"}, {"atom": "Li111", "spin": 0.13}], "unpaired_electrons_tried_in_either_method": [1], "starts": {"HSE06": 1, "r²SCAN": 11}, "largest_force_ev_per_angstrom": 0.028, "relaxed_positions_of_atoms_that_moved_over_0.15_angstrom": {"Hf1": [4.24, 4.88, 10.53], "Hf2": [-0.46, 4.48, 7.72], "Hf7": [5.54, 1.82, 7.18], "Hf12": [2.76, 10.9, 0.8], "La31": [1.72, 1.87, 8.22], "La35": [5.31, 5.23, 4.13], "O51": [2.65, 0.79, 10.21], "O54": [3.52, 2.13, 6.7], "O61": [2.65, 4.78, 9.38], "O76": [7.4, 5.57, 5.41], "O78": [1.3, 3.98, 1.44], "O81": [2.7, 5.76, 12.1], "O85": [5.67, 3.8, 6.65], "O87": [10.88, 5.54, 6.08], "O92": [0.45, 10.41, 1.41], "O94": [3.16, 4.62, 3.2], "O99": [0.05, 3.13, 9.3], "O109": [4.91, 0.55, 8.7], "Li111": [4.02, 3.83, 7.67]}}]}